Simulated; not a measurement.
{"formula": "C4H8O2", "space_group": "P-1", "property": "refractive index and optical absorption", "method": {"name": "r²SCAN+rVV10 by independent particles, moved to HSE06's gap, without excitons, local fields, phonons or spin–orbit coupling", "program": "dft", "known_error": "In our tests on three crystals of molecules or rare-gas atoms the refractive index was 6 to 9% too high, partly because their relaxed cells are denser than the measured ones."}, "notes": ["Local fields, which are strong in a molecule or a molecular ion, would lower the index most along its bonds, and can halve the birefringence, though they hardly changed a carbonate's.", "The onsets rest on HSE06's gap, which is too narrow in such crystals, and leave out excitons, which lower a real edge and so take back much of that error, or reverse it. In our two tests, that gap lay 0.3 and 0.4 eV above the measured edge of absorption.", "Coordinates of k are in the reciprocal axes of the conventional cell.", "The remaining notes are on the crystal's structure and ground state.", "In a crystal of molecules, the gap in r²SCAN+rVV10 was typically 35 to 45% narrower than by G₀W₀ in our tests."], "caution": "The crystal's structure or ground state is in some doubt; see the notes after the results.", "values": {"refractive_index_at_long_wavelengths": 1.53, "electronic_permittivity": 2.34, "refractive_index_at_589_nm": 1.54, "refractive_index_at_589_nm_by_polarisation": {"at 3° from b": 1.48, "at 31° from c": 1.57, "at 31° from a": 1.58}, "birefringence_at_long_wavelengths": 0.095, "birefringence_at_589_nm": 0.1, "abbe_number": 71, "onset_of_direct_absorption_at_1_per_μm_eV": 7.22, "onset_above_band_gap_eV": 0.2, "onset_of_direct_absorption_at_10_per_μm_eV": 8.0, "direct_absorption_at_589_nm_per_μm": 0, "efficiency_of_an_ideal_solar_cell_0.5_μm_thick_by_direct_absorption_percent": 0.0}, "structure": {"cell": {"a": 5.742, "b": 6.46, "c": 12.545, "alpha": 87.92, "beta": 89.24, "gamma": 83.66}, "sites": [["C", "2i", 0.0597, 0.217, 0.2345], ["C", "2i", 0.0758, 0.27, 0.61], ["C", "2i", 0.0899, 0.2118, 0.1144], ["C", "2i", 0.1927, 0.762, 0.7311], ["C", "2i", 0.3541, 0.2491, 0.7489], ["C", "2i", 0.3849, 0.2381, 0.8675], ["C", "2i", 0.3842, 0.6925, 0.0978], ["C", "2i", 0.4537, 0.7437, 0.5843], ["H", "2i", 0.0142, 0.3578, 0.076], ["H", "2i", 0.0035, 0.0863, 0.0818], ["H", "2i", 0.1139, 0.7197, 0.3937], ["H", "2i", 0.1409, 0.4064, 0.5715], ["H", "2i", 0.142, 0.3459, 0.2668], ["H", "2i", 0.1467, 0.0751, 0.2733], ["H", "2i", 0.1548, 0.129, 0.5729], ["H", "2i", 0.2757, 0.1883, 0.094], ["H", "2i", 0.2346, 0.3286, 0.9038], ["H", "2i", 0.2365, 0.778, 0.1382], ["H", "2i", 0.363, 0.7174, 0.0118], ["H", "2i", 0.372, 0.0748, 0.8918], ["H", "2i", 0.3805, 0.5272, 0.1173], ["H", "2i", 0.4411, 0.7449, 0.498], ["H", "2i", 0.4481, 0.4, 0.3855], ["H", "2i", 0.4638, 0.1224, 0.3903], ["O", "2i", 0.1269, 0.2627, 0.7225], ["O", "2i", 0.2156, 0.7563, 0.6243], ["O", "2i", 0.3597, 0.7525, 0.7899], ["O", "2i", 0.5111, 0.2428, 0.6829]], "relaxed_in": "r²SCAN+rVV10", "starting_structure": "a measured one from the Crystallography Open Database"}, "ground_state": {"method": "r²SCAN+rVV10", "program": "dft", "energy_above_hull_meV_per_atom": 131, "magnetic_order": "none"}, "notes_on_the_results": {"notes": ["Every transition is moved up by 1.38 eV, which makes the least direct gap 7.04 eV, as in HSE06. The band gap in HSE06 is 7.02 eV, and without phonons nothing is absorbed between the two.", "The transition across r²SCAN+rVV10's least direct gap, at the zone-boundary point k = (0, 0.5, 0), is weak: its Kane energy 2|p|²/m is 0.03 eV, as a mean over polarisations. The first transition at that point whose mean Kane energy is 1 eV or more lies 1.21 eV higher.", "Some polarisation reaches 1 per μm at 7.07 eV, and at 7.28 eV all of them do, a spread of 0.20 eV. The first polarisation lies at 13° from b and the last at 20° from c, 81° apart. In between, the strongest absorption falls back to 1.3 per μm, at 7.18 eV.", "Up to 14 eV, the mean ε₂, smoothed by 0.1 eV, has peaks of 0.13 at 7.4 eV, 2.5 at 8.2 eV, 1.2 at 9.1 eV and 1.9 at 10.5 eV.", "The remaining notes are on the crystal's structure and ground state.", "Its volume ends 10% smaller than in the measured structure from which it began. The calculation leaves out thermal and zero-point expansion.", "Learned potentials relaxed some other structures of this formula and put them higher, and DFT didn't calculate them, so one may still be lower."]}, "run_times": {"this_property": ["HSE06 single point with band energies (56 atoms, 18 k-points, bands at 7 k-points): 19 s on 16 vCPUs (AMD EPYC).", "r²SCAN+rVV10 single point with independent-particle optics (56 atoms, 40 k-points, 20-point k-mesh for the optics, 201 bands, k·p interpolation between the k-points): 37 s on 16 vCPUs (Intel Xeon).", "r²SCAN+rVV10 single point with independent-particle optics (56 atoms, 40 k-points, 1 k-point for the optics, 91 empty bands): 35 s on 16 vCPUs (Intel Xeon).", "Together these used 24 vCPU-minutes."]}}